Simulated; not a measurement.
{"formula": "AgAuSn2Te4", "space_group": "P2/m", "property": "Bader charges", "method": {"name": "r²SCAN+rVV10, with Bader's analysis of the density", "program": "our DFT code", "known_error": "In our tests on over 100 crystals, our DFT code's and VASP's mean charges of an element differed by 0.01 e in the median, and by about 0.3 e at most, in perchlorates, where our DFT code's match a calculation with all the electrons."}, "notes": ["Sites are numbered by element in the order of the structure's list, and are given only where an element's atoms differ by 0.05 e or more.", "A Bader charge is not an oxidation state: in a salt it's usually smaller, and in an alloy it also counts how the atoms share the space.", "Our own script averages the atoms' charges, and gives any maximum of the density on a bond between two like atoms of a non-metal or metalloid to those atoms.", "Electrons between the atoms, as in an electride, count as an atom's unless the density has a maximum there.", "The values leave out spin–orbit coupling."], "structure": {"cell": {"a": 7.294, "b": 4.253, "c": 7.389, "beta": 110.03}, "sites": [["Ag", "1a", 0, 0, 0], ["Au", "1f", 0, 0.5, 0.5], ["Sn", "1e", 0.5, 0.5, 0], ["Sn", "1g", 0.5, 0, 0.5], ["Te", "2m", 0.2341, 0, 0.742], ["Te", "2n", 0.2364, 0.5, 0.2465]], "relaxed_in": "r²SCAN+rVV10", "starting_structure": "a calculated one from the Alexandria database"}, "values": {"mean_charges_e": {"Ag": 0.19, "Au": -0.17, "Sn": 0.7, "Te": -0.36}, "charges_of_unlike_sites_e": {"Sn1": 0.66, "Sn2": 0.74, "Te1": -0.31, "Te2": -0.4}, "mean_basin_volumes_Å3": {"Ag": 20.2, "Au": 23.4, "Sn": 23.3, "Te": 31.3}}, "ground_state": {"method": "r²SCAN+rVV10", "program": "our DFT code", "energy_above_hull_meV_per_atom": 23, "magnetic_order": "none"}, "run_times": {"this_property": ["Our DFT code, r²SCAN+rVV10 single point with Bader charges (8 atoms, 384 k-points): 14 s on 16 vCPUs (AMD EPYC)."]}}